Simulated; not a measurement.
{"series": "Permittivity and gap: rutile TiO₂ with n times 1 Sc for Ti and 1 P for Ti, in the lowest arrangement found, stress-free", "what_changes": "the share", "about": "These values are gathered from the members' own records, and the series may have further members that aren't given here. A pair of members is compared in the methods that have both. The methods disagree on it if two put it in opposite orders, each by more than any stated margin, and it's otherwise too close to tell if one is within that margin. Signs are counted likewise. A percentage is null where the mean size is within the margin. Agreement between methods doesn't show that they're right.", "quantities": [{"quantity": "1000 over the mean static permittivity", "methods_and_checks": [{"for": ["n = 0"], "about": "DFT in VASP at 0 K, in small ordered cells, from structures that the learned potential PET-MAD proposed. Each functional has its own relaxations. A ferroelectric cell's permittivity is that of one frozen domain. So a dopant or strain that makes it more polar can lower it here, and yet raise it at room temperature, by bringing the Curie point nearer. No such permittivity has a check against measurements. Of the checks against measurements that bear on such cells, r²SCAN+rVV10 passed 1 and missed 2, as the members' records say. Undoped rutile TiO₂ is much too soft here. Its permittivity in r²SCAN+rVV10 is about 270 along a and 440 along c, against a measured 90 and 167 at room temperature, and 115 and 251 at 4 K (Samara and Peercy). So it probably turns polar too readily with strain or dopants. In PBEsol even the stress-free crystal distorts, by its vibration at (½, ½, ¼), which the real one doesn't."}, {"for": ["n = 1 in 16 formula units, Ti₁₄ScPO₃₂", "n = 1 in 8 formula units, Ti₆ScPO₁₆"], "about": "DFT in VASP at 0 K, in small ordered cells, from structures that the learned potential PET-MAD proposed. Each functional has its own relaxations. A ferroelectric cell's permittivity is that of one frozen domain. So a dopant or strain that makes it more polar can lower it here, and yet raise it at room temperature, by bringing the Curie point nearer. No such permittivity has a check against measurements. Of the checks against measurements that bear on such cells, r²SCAN+rVV10 passed 1 and missed 3, as the members' records say. It missed the check of changes with doping and alloying. A doped cell is one arrangement in one shape of cell, either of which can decide the sign of a change. Undoped rutile TiO₂ is much too soft here. Its permittivity in r²SCAN+rVV10 is about 270 along a and 440 along c, against a measured 90 and 167 at room temperature, and 115 and 251 at 4 K (Samara and Peercy). So it probably turns polar too readily with strain or dopants. In PBEsol even the stress-free crystal distorts, by its vibration at (½, ½, ¼), which the real one doesn't."}], "members": [{"member": "n = 0", "note": "Its own record lists a doubt.", "r²SCAN+rVV10": 3.1, "LDA": 4.1}, {"member": "n = 1 in 16 formula units, Ti₁₄ScPO₃₂", "note": "By formal charges, its ions' shifts give a polarisation in µC/cm² of 3.1 in r²SCAN+rVV10, 6.9 in PBEsol and 0 in the LDA. Its own record lists a doubt.", "LDA": 3.4}, {"member": "n = 1 in 8 formula units, Ti₆ScPO₁₆", "note": "By formal charges, its ions' shifts give a polarisation in µC/cm² of 19.5 in r²SCAN+rVV10, 19.2 in PBEsol and 17 in the LDA. Its own record lists a doubt.", "r²SCAN+rVV10": 10.5, "LDA": 11.3}]}, {"quantity": "the permittivity between fields of ±1 MV/cm along the most polarisable axis", "methods_and_checks": [{"for": ["n = 0"], "about": "DFT in VASP at 0 K, in small ordered cells, from structures that the learned potential PET-MAD proposed. Each functional has its own relaxations. Of the checks against measurements that bear on such cells, r²SCAN+rVV10 passed none and missed 1, as the members' records say."}, {"for": ["n = 1 in 16 formula units, Ti₁₄ScPO₃₂", "n = 1 in 8 formula units, Ti₆ScPO₁₆"], "about": "DFT in VASP at 0 K, in small ordered cells, from structures that the learned potential PET-MAD proposed. Each functional has its own relaxations. Of the checks against measurements that bear on such cells, r²SCAN+rVV10 passed none and missed 1, as the members' records say. A doped cell is one arrangement in one shape of cell, either of which can decide the sign of a change."}], "members": [{"member": "n = 0", "note": "Its own record lists a doubt.", "r²SCAN+rVV10": 304.0, "LDA": 272.0}, {"member": "n = 1 in 16 formula units, Ti₁₄ScPO₃₂", "note": "The field switches it in PBEsol. Its own record lists a doubt.", "r²SCAN+rVV10": 228.0, "LDA": 213.0}, {"member": "n = 1 in 8 formula units, Ti₆ScPO₁₆", "note": "Its own record lists a doubt.", "r²SCAN+rVV10": 109.0, "LDA": 90.6}], "agreement": {"margin": 8.2, "all methods": {"on_each_member's_sign": {"agree": 3, "disagree": 0}, "on_each_pair's_order": {"agree": 3, "disagree": 0}}, "LDA against r²SCAN+rVV10": {"on_each_member's_sign": {"agree": 3, "disagree": 0}, "on_each_pair's_order": {"agree": 3, "disagree": 0}, "mean_difference": -21.8, "mean_absolute_difference_as_percent_of_the_mean_size": 10.2, "mean_absolute_difference_in_changes_between_members_as_percent_of_their_mean_size": 8.7}}}, {"quantity": "the gap, in eV", "methods_and_checks": [{"for": ["n = 0"], "about": "DFT in VASP at 0 K, in small ordered cells, from structures that the learned potential PET-MAD proposed. Each functional has its own relaxations, but for the hybrids and any G₀W₀, which are on the r²SCAN+rVV10 structures. Of the checks against measurements that bear on such cells, HSE06 passed 1 and missed none, as the members' records say."}, {"for": ["n = 1 in 16 formula units, Ti₁₄ScPO₃₂", "n = 1 in 8 formula units, Ti₆ScPO₁₆"], "about": "DFT in VASP at 0 K, in small ordered cells, from structures that the learned potential PET-MAD proposed. Each functional has its own relaxations, but for the hybrids and any G₀W₀, which are on the r²SCAN+rVV10 structures. Of the checks against measurements that bear on such cells, HSE06 passed 1 and missed none, as the members' records say. A doped cell is one arrangement in one shape of cell, either of which can decide the sign of a change."}], "members": [{"member": "n = 0", "note": "Its own record lists a doubt.", "r²SCAN+rVV10": 2.21, "LDA": 1.84, "HSE06": 3.4, "dielectric-dependent hybrid": 3.0, "G₀W₀": 3.56}, {"member": "n = 1 in 16 formula units, Ti₁₄ScPO₃₂", "note": "Its own record lists a doubt.", "r²SCAN+rVV10": 2.12, "LDA": 1.73, "HSE06": 3.32, "dielectric-dependent hybrid": 2.99}, {"member": "n = 1 in 8 formula units, Ti₆ScPO₁₆", "note": "Its own record lists a doubt.", "r²SCAN+rVV10": 2.44, "LDA": 2.02, "HSE06": 3.65, "dielectric-dependent hybrid": 3.49}], "agreement": {"margin": 0.02, "all methods": {"on_each_member's_sign": {"agree": 3, "disagree": 0}, "on_each_pair's_order": {"agree": 2, "disagree": 0, "too_close_to_tell": 1}}, "LDA against r²SCAN+rVV10": {"on_each_member's_sign": {"agree": 3, "disagree": 0}, "on_each_pair's_order": {"agree": 3, "disagree": 0}, "mean_difference": -0.393, "mean_absolute_difference_as_percent_of_the_mean_size": 17.4, "mean_absolute_difference_in_changes_between_members_as_percent_of_their_mean_size": 15.6}, "HSE06 against r²SCAN+rVV10": {"on_each_member's_sign": {"agree": 3, "disagree": 0}, "on_each_pair's_order": {"agree": 3, "disagree": 0}, "mean_difference": 1.2, "mean_absolute_difference_as_percent_of_the_mean_size": 53.2, "mean_absolute_difference_in_changes_between_members_as_percent_of_their_mean_size": 6.3}, "dielectric-dependent hybrid against r²SCAN+rVV10": {"on_each_member's_sign": {"agree": 3, "disagree": 0}, "on_each_pair's_order": {"agree": 2, "disagree": 0, "too_close_to_tell": 1}, "mean_difference": 0.903, "mean_absolute_difference_as_percent_of_the_mean_size": 40.0, "mean_absolute_difference_in_changes_between_members_as_percent_of_their_mean_size": 81.3}}}]}